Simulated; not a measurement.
{"formula": "Sc3IrPd2Al3", "space_group": "P-62m", "property": "electric field gradients and quadrupole couplings", "method": {"name": "r²SCAN", "program": "our DFT code", "known_error": "These runs use's own PAW data, which differ from the ground state's."}, "notes": ["The gradients are for atoms at rest. Vzz is the tensor's principal value of largest size. A coupling is the size of eQVzz/h, for the isotope's tabulated quadrupole moment Q (Stone, IAEA, INDC(NDS)-0833, 2021).", "Spin–orbit coupling is left out, which can move the gradients at and beside Ir. In our tests it moved some heavy elements' by next to nothing, and Bi's in Bi₂Se₃ by over half."], "caution": "Some of these results are doubtful; see the notes after them.", "values": {"sites": {"Sc": {"Vzz_1e21_V_per_m2": -1.17, "asymmetry": 0.22, "isotope": "45Sc", "quadrupole_coupling_size_MHz": 6.22, "highest_NQR_line_MHz": 1.33}, "Ir": {"Vzz_1e21_V_per_m2": -21.7, "asymmetry": 0.0, "Vzz_axis": "along c", "isotope": "191Ir", "quadrupole_coupling_size_MHz": 429, "highest_NQR_line_MHz": 214}, "Pd": {"Vzz_1e21_V_per_m2": 4.11, "asymmetry": 0.0, "isotope": "105Pd", "quadrupole_coupling_size_MHz": 65.6, "highest_NQR_line_MHz": 19.7}, "Al": {"Vzz_1e21_V_per_m2": 2.08, "asymmetry": 0.88, "isotope": "27Al", "quadrupole_coupling_size_MHz": 7.36, "highest_NQR_line_MHz": 1.99}}}, "structure": {"cell": {"a": 6.671, "c": 4.098}, "sites": [["Sc", "3f", 0.4071, 0, 0], ["Ir", "1a", 0, 0, 0], ["Pd", "2d", "1/3", "2/3", 0.5], ["Al", "3g", 0.7607, 0, 0.5]], "relaxed_in": "r²SCAN", "starting_structure": "a calculated one from the Open Quantum Materials Database"}, "ground_state": {"method": "r²SCAN", "program": "our DFT code", "energy_above_hull_meV_per_atom": 34, "magnetic_order": "none"}, "notes_on_the_results": {"notes": ["By Löwdin's projections in our DFT code, Ir's d orbitals hold 8.14 electrons, and dxy + dx²−y² − (dxz + dyz)/2 − dz² is +0.06, with z along the axis of Vzz. These counts move charge from anions to cations, so they compare only between sites with like neighbours, and to about 0.03 electron. A positive imbalance makes Vzz more positive, but uneven p orbitals, which aren't counted, often outweigh it.", "The gradient at Pd is what is left of large parts that cancel. In our repeats of gradients over 0.3 × 10²¹ V/m² that passed our other checks, our DFT code's and VASP's sizes differed by over a quarter at 3 of 36 sites of Pd.", "The gradient at Ir is less sure than the known error says.", "At Sc, Pd and Al, a coarser mesh of k-points may change the gradient by up to a quarter, or by 0.04 × 10²¹ V/m² where it is small.", "Where the asymmetry is near 1, Vzz's sign and axis say little."]}, "run_times": {"this_property": ["Our DFT code, r²SCAN single point with electric field gradients (9 atoms, 2,880 k-points): 78 s on 4 vCPUs (Intel Xeon).", "Our DFT code, r²SCAN single point with electric field gradients on a coarser k-mesh as a check (9 atoms, 1,600 k-points): 70 s on 4 vCPUs (Intel Xeon).", "Our DFT code, r²SCAN single point (9 atoms, 768 k-points): 13 s on 4 vCPUs (AMD EPYC).", "Together these used 11 vCPU-minutes."]}}